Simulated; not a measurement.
{"formula": "C12H12DyNaO12", "space_group": "C222_1", "property": "refractive index and optical absorption", "method": {"name": "r²SCAN+rVV10 by independent particles, moved to HSE06's gap, without excitons, local fields, phonons or spin–orbit coupling", "program": "our DFT code", "known_error": "We have no test with 4f electrons held in the core, and in our tests on 54 other crystals with direct gaps over 1.2 eV, it missed the refractive index measured below the gap by 3% on average."}, "notes": ["Local fields would lower the index and the absorption most for light polarised perpendicular to its layers. In our tests on four layered semiconductors, that index less the one within the layers was 0.2 to 0.6 too high, so a large birefringence may be half the real one, and a small one many times too small or of the wrong sign. The 4f electrons of Dy are held in the core, so every transition from or to them is missing, and the real crystal can absorb light below these onsets.", "The onsets share the error of HSE06's gap. In our tests on six semiconductors with 4f electrons in the core, HSE06's gap was narrower than the measured one, mostly an edge of absorption, by 0.35 eV on average and by up to 0.6.", "Coordinates of k are in the reciprocal axes of the conventional cell.", "The remaining notes are on the crystal's structure and ground state.", "Dy is calculated as trivalent, with its 4f electrons held in the core, so their moment and levels are left out. Its PAW file is pslibrary's, regenerated with an added f projector that was set by agreement with VASP.", "The gap in r²SCAN+rVV10 is usually too narrow, but the 4f levels that are left out, above all Pr's and Tb's, can really lie inside a wide gap, and make the real one narrower still."], "values": {"refractive_index_at_long_wavelengths": 1.68, "electronic_permittivity": 2.82, "refractive_index_at_589_nm": 1.72, "refractive_index_at_589_nm_by_polarisation": {"along a": 1.73, "along b": 1.82, "along c": 1.58}, "birefringence_at_long_wavelengths": 0.205, "birefringence_at_589_nm": 0.243, "abbe_number": 26, "onset_of_direct_absorption_at_1_per_μm_eV": 4.47, "onset_above_band_gap_eV": 0.7, "onset_of_direct_absorption_at_10_per_μm_eV": 4.51, "direct_absorption_at_589_nm_per_μm": 0, "efficiency_of_an_ideal_solar_cell_0.5_μm_thick_by_direct_absorption_percent": 0.0}, "structure": {"cell": {"a": 6.783, "b": 30.281, "c": 7.385}, "sites": [["Na", "4b", 0, 0.1418, 0.25], ["Dy", "4b", 0, 0.6955, 0.25], ["H", "8c", 0.1106, 0.3497, 0.3838], ["H", "8c", 0.1082, 0.0985, 0.9119], ["H", "8c", 0.1201, 0.1037, 0.5958], ["H", "8c", 0.1846, 0.0305, 0.7618], ["H", "8c", 0.1845, 0.0516, 0.2425], ["H", "8c", 0.223, 0.2914, 0.2285], ["C", "4b", 0, 0.4153, 0.25], ["C", "4b", 0, 0.4645, 0.25], ["C", "4b", 0, 0.5563, 0.25], ["C", "4b", 0, 0.6052, 0.25], ["C", "8c", 0.0917, 0.2866, 0.3122], ["C", "8c", 0.1085, 0.2432, 0.4128], ["C", "8c", 0.1785, 0.4667, 0.7453], ["C", "8c", 0.178, 0.4877, 0.2564], ["O", "8c", 0.0096, 0.1007, 0.5138], ["O", "8c", 0.043, 0.2419, 0.5709], ["O", "8c", 0.0773, 0.3207, 0.4437], ["O", "8c", 0.1595, 0.395, 0.284], ["O", "8c", 0.1617, 0.3737, 0.7545], ["O", "8c", 0.1835, 0.2105, 0.3315]], "relaxed_in": "r²SCAN+rVV10", "starting_structure": "a measured one from the Crystallography Open Database"}, "ground_state": {"method": "r²SCAN+rVV10", "program": "our DFT code", "energy_above_hull_meV_per_atom": 133, "magnetic_order_without_4f_moments": "none"}, "notes_on_the_results": {"notes": ["Every transition is moved up by 0.72 eV, which makes the least direct gap 3.77 eV, as in HSE06. That is also its band gap.", "The transition across r²SCAN+rVV10's least direct gap, at the zone-boundary point k = (0, 1, 0), is forbidden or nearly so: its Kane energy 2|p|²/m is under 0.01 eV. The first transition at that point whose mean Kane energy is 1 eV or more lies 1.05 eV higher.", "Direct absorption that is under 1 per μm, but can still matter in a thick piece, begins at the least direct gap of 3.77 eV.", "Some polarisation reaches 1 per μm at 4.46 eV, and at 5.06 eV all of them do, a spread of 0.60 eV. By axis, it is first reached at 4.46 eV along a, 4.48 eV along b and 5.06 eV along c.", "Up to 11 eV, the mean ε₂, smoothed by 0.1 eV, has 6 peaks, of which the lowest in energy and the most prominent are 4.2 at 4.8 eV, 3.1 at 6.3 eV, 1.6 at 7.9 eV and 1.8 at 10.3 eV."]}, "run_times": {"this_property": ["Our DFT code, HSE06 single point with band energies (76 atoms, 9 k-points, bands at 5 k-points): 8.9 min on 16 vCPUs (AMD EPYC).", "Our DFT code, r²SCAN+rVV10 single point with independent-particle optics (76 atoms, 20 k-points, 10-point k-mesh for the optics, 345 bands, k·p interpolation between the k-points): 71 s on 16 vCPUs (AMD EPYC).", "Our DFT code, r²SCAN+rVV10 single point with independent-particle optics (76 atoms, 20 k-points, 1 k-point for the optics, 116 empty bands): 61 s on 16 vCPUs (AMD EPYC).", "Together these used 3.0 vCPU-hours."]}}